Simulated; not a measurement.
{"formula": "Y4AuC2S", "space_group": "P-6m2", "property": "Mössbauer parameters", "of": {"nucleus": "197Au"}, "method": {"name": "r²SCAN", "program": "dft", "known_error": "Those of linear gold(I) were 11 to 38% too small, and those of square-planar gold(III) up to 1.9 mm/s off, most of all where the measured one is near zero."}, "notes": ["Spin–orbit coupling is left out, which can move the gradients at and beside Au. In our tests it moved some heavy elements' by next to nothing, and Bi's in Bi₂Se₃ by over half.", "The line was fitted to shifts from −1.47 to +2.45 mm/s, so one outside that range may be further off."], "values": {"sites": {"Au": {"isomer_shift_mm_per_s": null, "quadrupole_splitting_mm_per_s": 3.43, "Vzz_1e21_V_per_m2": 32.4, "asymmetry": 0, "Vzz_axis": "along c"}}}, "structure": {"cell": {"a": 3.707, "c": 13.335}, "sites": [["Y", "2g", 0, 0, 0.3596], ["Y", "2h", "1/3", "2/3", 0.1597], ["Au", "1a", 0, 0, 0], ["C", "2i", "2/3", "1/3", 0.2578], ["S", "1d", "1/3", "2/3", 0.5]], "relaxed_in": "r²SCAN", "starting_structure": "a calculated one from the Open Quantum Materials Database"}, "ground_state": {"method": "r²SCAN", "program": "dft", "energy_above_hull_meV_per_atom": 57, "magnetic_order": "none"}, "notes_on_the_results": {"notes": ["The parameters are for atoms at rest. Velocities are for the γ ray of 77.3 keV. The splitting has the sign of eQVzz, for the ground level's tabulated quadrupole moment Q of +547 mb (Stone, IAEA, INDC(NDS)-0833, 2021).", "At Au the isomer shift comes out as +8.59 mm/s.", "By Löwdin's projections in the DFT code, Au's d orbitals hold 9.67 electrons, and dxy + dx²−y² − (dxz + dyz)/2 − dz² is +0.04, with z along the axis of Vzz. These counts move charge from anions to cations, so they compare only between sites with like neighbours, and to about 0.03 electron. A positive imbalance makes Vzz more positive, but uneven p orbitals, which aren't counted, often outweigh it.", "The isomer shift is against a source in Pt, from the density at the nucleus by a straight line that is fitted to the measured shifts of 12 sites. It misses those by nearly a fifth of their range, so the shift isn't given as a value."]}, "run_times": {"this_property": ["r²SCAN single point with electric field gradients (8 atoms, 2,904 k-points): 48 s on 4 vCPUs (Intel Xeon).", "r²SCAN single point with electric field gradients on a coarser k-mesh as a check (8 atoms, 1,445 k-points): 40 s on 4 vCPUs (Intel Xeon).", "r²SCAN single point (8 atoms, 676 k-points): 18 s on 4 vCPUs (AMD EPYC).", "Together these used 7.1 vCPU-minutes."]}}